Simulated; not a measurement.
{"what": "Modifying a surface, as before an etch: N replaced by 3 F, on bare HfN(100)", "coverage": "6 exchanges in the cell, which is 7.4 per nm², or 3/4 for each (1×1) cell of the unreconstructed face", "series": "The coverage changes, through 1, 2, 4, 6 and 8 in the cell.", "method": "Plane-wave PAW DFT in our DFT code, with a smooth cutoff centred on 570 eV, a shifted 4×4 mesh, a dipole correction, and Gaussian smearing of 0.2 eV, extrapolated to zero. Slabs and gases were relaxed in r²SCAN+rVV10. RPBE and rev-vdW-DF2 are single points on the r²SCAN+rVV10 structures and lattice, and of those only rev-vdW-DF2 has dispersion. The cell keeps the untreated lattice, so a modified layer can be strained. Energies have no zero-point, thermal or spin–orbit terms, and none is a barrier. Each slab's energy had a search for lower electronic states, spin-polarised ones included. Each gas is the lowest of a few shapes, in each functional's own lowest spin, which needn't be the measured ground state.", "starting_surface": "Hf₃₂N₃₂, over 81.5 Å². The slab was cut from the bulk crystal, with 4 atomic layers. The lowest 2 are held at the bulk's places.", "search": "Basin hopping with short anneals, on the learned potentials PET-MAD-XS and PET-MAD-S (1.6), which have no spin, tried 19,275 structures, with the added atoms on the surface, in its bonds and beneath it. From the lowest, 400 more were tried on another learned potential. The lowest structures on like materials were also tried here, first on a learned potential. The surface's own atoms could move, but none was added or lost beyond the exchange, which fixes only the net composition. A structure didn't count if a molecule had come off, if two like added atoms had bonded, if one lay among the held atoms, or if it stood over 6 Å above the starting top. DFT calculated 20 of them and relaxed 10, with PET-MAD-S choosing the optimiser's steps. DFT ranked them without spin, apart from the few that had a search for lower states, and then tried 19 of the others again with spin. The lowest in this cell needn't be the real surface's form, nor one that it can reach.", "known_errors": "This surface's values haven't been checked against measurements. On elemental metals, r²SCAN+rVV10 overbound 14 measured adatoms by a mean 12% of their bonds (0.41 eV), and RPBE erred by 5%. Against nine measured enthalpies of reactions among main-group gases, the bare electronic energies were off by a mean 2% (0.16 eV) in r²SCAN+rVV10, 8% in RPBE, 5% in rev-vdW-DF2 and 2% in HSE06. Against four of tungsten's fluorides, which also lack spin–orbit coupling, r²SCAN+rVV10 overbound by a mean 7% (0.9 eV). Removal energies haven't been checked against measurements, and aren't etch rates. They can jump by several eV between coverages, with how well the hole heals. Of about 1,600 whose remaining atoms another calculation also reached, a fifth were over 10% lower with the rest in its lowest known form. RPBE's removal energies can be far below the others'. In one test each on Si, TiN and HfO₂, relaxing the slabs in RPBE at its own volume raised them by 1, 5 and 19% (up to 0.65 eV), which closed under a fifth of that difference. A second search, twice as hard and from another seed, ended over 0.05 eV a cell above or below the first in 3 of 78 plain overlayers, and in 33 of 76 rebuilt layers. Those 33 differed by a median 3% of the mean reaction energy (0.04 eV), and four by over 10%. On the same structures and one k-point, VASP differed from our DFT code by a mean 0.7% in both 173 reaction energies (0.01 eV) and 100 removal energies (0.03 eV). Lower structures can still have been missed. A rebuilt layer's shift of levels depends on the structure that its search ended in, which all the methods share. In 76 such layers a second search moved it by a mean 22% (0.24 eV) in r²SCAN+rVV10, and by up to 2 eV, with a change of sign. It moved 78 plain overlayers' shifts by a mean 4%, and seven of those by 0.05 to 0.5 eV.", "doubts": ["Some of these results are doubtful; see the notes after them."], "lowest_structure_in_r²SCAN+rVV10": "Back bonds broken in the cell, besides those of the atoms that were exchanged: 4. Added atoms that lie beneath a neighbour: 6. Atoms other than H, N, O, S and halogens that lie over 1.2 Å from the starting places that they best match: 3 Hf (up to 4.3 Å; 3 lifted by over 1.5 Å, and at most 3.1).", "reaction_energies_eV (negative is downhill)": [{"reaction": "N(surface) + 3 HF(g) → 3 F(surface) + NH₃(g)", "mean_from_the_starting_surface": {"r²SCAN+rVV10": -4.2, "RPBE": -3.35, "rev-vdW-DF2": -3.58}, "methods_on_its_sign": "they agree", "mean_from_4_to_6_in_the_cell": {"r²SCAN+rVV10": -4.05, "RPBE": -3.56, "rev-vdW-DF2": -3.51}}, {"reaction": "N(surface) + 3/2 F₂(g) → 3 F(surface) + 1/2 N₂(g)", "mean_from_the_starting_surface": {"r²SCAN+rVV10": -11.64, "RPBE": -10.64, "rev-vdW-DF2": -10.88}, "methods_on_its_sign": "they agree"}], "taking_off_an_atom": {"about": "The energy to take one atom of the surface into the gas, alone or with ligands from within 5 Å. PET-MAD-S ranked up to 12 unlike atoms that have enough within that reach, mostly with only their own and the nearest others, and DFT relaxed what the easiest of those left behind. That had no further search, so each value is an upper bound on its reaction's energy in this cell. A lone atom was taken from a modified site. Bonds and moves are net changes, since a like atom can drop into the hole. Only these products were tried.", "from_this_surface": [{"leaves_as": "HfF(g)", "its_unpaired_electrons_in_r²SCAN+rVV10": 1, "energy_eV": {"r²SCAN+rVV10": 6.11, "RPBE": 4.05, "rev-vdW-DF2": 5.63}, "methods_on_the_sign": "they agree", "bonds_cut": {"Hf–N": 2, "Hf–F": 4}, "its_ligands": "It had 1 of its 1 ligand already.", "atoms_tried": 8, "largest_move_of_the_rest_Å": 1.48, "doubts": ["Some of these results are doubtful; see the notes after them."], "notes_on_the_results": {"doubts": ["It's magnetic in r²SCAN+rVV10 (1.0 μB over all atoms) but hardly or not at all in RPBE, so that may be r²SCAN's known excess of magnetism.", "In RPBE the program warned of: density in vacuum."]}}, {"leaves_as": "HfF₄(g)", "its_unpaired_electrons_in_r²SCAN+rVV10": 0, "energy_eV": {"r²SCAN+rVV10": 2.87, "RPBE": 0.26, "rev-vdW-DF2": 2.01}, "methods_on_the_sign": "they agree", "bonds_cut": {"Hf–F": 6}, "net_bonds_gained_by_the_rest": {"Hf–F": 1}, "its_ligands": "It had 4 of its 4 ligands already.", "atoms_tried": 8, "largest_move_of_the_rest_Å": 1.87, "doubts": ["Some of these results are doubtful; see the notes after them."], "notes_on_the_results": {"doubts": ["It's magnetic in r²SCAN+rVV10 (1.1 μB over all atoms) but hardly or not at all in RPBE, so that may be r²SCAN's known excess of magnetism."]}}, {"leaves_as": "NF₃(g)", "its_unpaired_electrons_in_r²SCAN+rVV10": 0, "energy_eV": {"r²SCAN+rVV10": 19.41, "RPBE": 16.66, "rev-vdW-DF2": 18.06}, "methods_on_the_sign": "they agree", "bonds_cut": {"Hf–N": 4, "Hf–F": 5}, "net_bonds_gained_by_the_rest": {"Hf–Hf": 1, "Hf–F": -2}, "its_ligands": "It had none of its 3 ligands, and took 3 from other atoms.", "atoms_tried": 3, "largest_move_of_the_rest_Å": 1.33, "doubts": ["Some of these results are doubtful; see the notes after them."], "notes_on_the_results": {"doubts": ["It's magnetic in r²SCAN+rVV10 (1.9 μB over all atoms) but hardly or not at all in RPBE, so that may be r²SCAN's known excess of magnetism."]}}], "from_the_starting_surface": [{"leaves_as": "Hf(g)", "its_unpaired_electrons_in_r²SCAN+rVV10": 2, "energy_eV": {"r²SCAN+rVV10": 8.68, "RPBE": 7.59, "rev-vdW-DF2": 8.72}, "methods_on_the_sign": "they agree", "bonds_cut": {"Hf–N": 5}, "atoms_tried": 1, "largest_move_of_the_rest_Å": 0.16}]}, "the_modified_layer": {"about": "All in r²SCAN+rVV10, as means over each group. For the surface's own atoms, two numbers are the values before and after the modification. Bonds are judged by distance. A back bond joins two of the starting surface's atoms, other than H and terminal groups, and counts as broken once it's 25% longer or another atom has gone into it. ICOHP (more negative for a stronger covalent bond, and not a bond energy) and the bond order ICOBI come from our DFT code's own, still provisional projection, and compare only between bonds of the same elements. Bader's charges are left out where their basins are in doubt. Löwdin's depend on the projection, and show only trends.", "added_atoms": [{"atoms": "7 F, bonded to 2 Hf", "height_over_those_Å": 0.94, "Bader_charge_e": -0.75, "Löwdin_charge_e": -0.43, "F–Hf": {"length_Å": 2.108, "range_Å": [2.01, 2.24], "ICOHP_eV": -4.13, "ICOBI": 0.42}}, {"atoms": "6 F, bonded to 2 Hf, with at least one of those over 0.6 Å above it", "height_over_those_Å": -0.14, "Bader_charge_e": -0.76, "Löwdin_charge_e": -0.45, "F–Hf": {"length_Å": 2.124, "range_Å": [2.04, 2.26], "ICOHP_eV": -3.96, "ICOBI": 0.41}}, {"atoms": "3 F, bonded to 3 Hf", "height_over_those_Å": 0.66, "Bader_charge_e": -0.81, "Löwdin_charge_e": -0.43, "F–Hf": {"length_Å": 2.26, "range_Å": [2.13, 2.51], "ICOHP_eV": -2.75, "ICOBI": 0.27}}, {"atoms": "2 F, bonded to 1 Hf", "height_over_those_Å": 1.57, "Bader_charge_e": -0.67, "Löwdin_charge_e": -0.4, "F–Hf": {"length_Å": 1.878, "ICOHP_eV": -7.61, "ICOBI": 0.91}}], "lowest_and_highest_added_atom_over_the_starting_top_Å": [-0.33, 4.41], "mean_distance_to_the_nearest_like_added_atom_Å": {"F": 2.5}, "the_surface's_atoms": [{"atoms": "4 Hf, bonded to 1 F of the added atoms", "rise_Å": -0.06, "Bader_charge_e": [1.95, 2.03], "change_of_Löwdin_charge_e": 0.15, "back_bonds_an_atom": {"before": 6.0, "kept": 4.8, "lost_in_the_exchange": 1.2}, "kept_back_bonds": {"to": "N", "length_Å": [2.257, 2.241], "ICOHP_eV": [-3.53, -3.89], "ICOBI": [0.435, 0.515]}}, {"atoms": "2 Hf, bonded to 2 F of the added atoms", "rise_Å": 0.0, "Bader_charge_e": [2.04, 1.77], "change_of_Löwdin_charge_e": -0.04, "back_bonds_an_atom": {"before": 5.0, "kept": 3.5, "lost_in_the_exchange": 1.5}, "kept_back_bonds": {"to": "N", "length_Å": [2.228, 2.207], "ICOHP_eV": [-4.12, -4.27], "ICOBI": [0.595, 0.577]}}, {"atoms": "2 Hf, bonded to 3 F of the added atoms", "rise_Å": 0.33, "Bader_charge_e": [2.04, 2.03], "change_of_Löwdin_charge_e": 0.25, "back_bonds_an_atom": {"before": 5.0, "kept": 2.5, "lost_in_the_exchange": 2.5}, "kept_back_bonds": {"to": "N", "length_Å": [2.239, 2.213], "ICOHP_eV": [-4.07, -4.37], "ICOBI": [0.584, 0.641]}}, {"atoms": "1 Hf, bonded to 4 F of the added atoms", "rise_Å": 0.09, "Bader_charge_e": [2.04, 2.28], "change_of_Löwdin_charge_e": 0.36, "back_bonds_an_atom": {"before": 5.0, "kept": 2.0, "lost_in_the_exchange": 3.0}, "kept_back_bonds": {"to": "N", "length_Å": [2.202, 2.147], "ICOHP_eV": [-4.22, -4.9], "ICOBI": [0.618, 0.71]}}, {"atoms": "1 lifted Hf, bonded to 5 F of the added atoms", "rise_Å": 2.04, "Bader_charge_e": [2.04, 2.74], "change_of_Löwdin_charge_e": 0.77, "back_bonds_an_atom": {"before": 5.0, "kept": 1.0, "broken": 1.0, "lost_in_the_exchange": 3.0}, "kept_back_bonds": {"to": "N", "length_Å": [2.262, 2.051], "ICOHP_eV": [-3.99, -6.29], "ICOBI": [0.564, 0.936]}}, {"atoms": "2 lifted Hf, bonded to 7 F of the added atoms", "rise_Å": 2.96, "Bader_charge_e": [2.04, 2.88], "change_of_Löwdin_charge_e": 0.96, "back_bonds_an_atom": {"before": 5.0, "kept": 0.0, "broken": 1.5, "lost_in_the_exchange": 3.5}}], "broken_back_bonds_in_the_cell": 4, "the_cell's_net_and_summed_absolute_moments_μB": {"after": [1.17, 1.1], "note": "1.1 of that last sum lies on the held atoms at the slab's back, and not in the modified layer."}}, "levels_eV": {"work_function_before_and_after": {"r²SCAN+rVV10": [2.45, 4.82], "RPBE": [2.22, 4.64], "rev-vdW-DF2": [2.84, 5.04]}, "its_change": {"r²SCAN+rVV10": 2.37, "RPBE": 2.43, "rev-vdW-DF2": 2.2}}, "other_structures": {"others_that_r²SCAN+rVV10_relaxed_to_within_0.01_to_0.2_eV_a_cell": 5}, "structure": {"about": "Relaxed in r²SCAN+rVV10, in Cartesian Å, and without its 32 deepest atoms.", "cell": [[9.03, 0.0, 0.0], [0.0, 9.03, 0.0], [0.0, 0.0, 26.0]], "added": ["F 5.01 1.95 13.25", "F 0.05 2.59 13.19", "F 4.27 8.55 12.42", "F 2.63 3.13 12.36", "F 2.04 0.81 12.36", "F 4.56 5.38 11.11", "F 6.51 7.30 10.76", "F 4.82 3.02 10.76", "F 2.46 7.15 10.74", "F 0.05 0.60 10.74", "F 8.16 3.14 10.62", "F 1.21 4.24 10.54", "F 2.43 1.93 10.22", "F 4.53 0.33 10.20", "F 6.93 9.02 8.68", "F 2.16 8.87 8.64", "F 0.13 2.01 8.64", "F 4.49 2.43 8.51"], "others": ["Hf 3.87 1.55 11.81", "Hf 0.82 2.41 11.48", "Hf 4.48 7.34 10.73", "Hf 4.69 4.41 9.10", "N 8.98 6.65 8.94", "Hf 8.80 4.48 8.92", "N 4.50 6.68 8.79", "Hf 0.04 8.80 8.78", "N 6.69 4.64 8.76", "Hf 2.11 6.54 8.69", "Hf 6.84 6.71 8.68", "N 0.01 0.01 6.66", "N 4.51 4.48 6.66", "Hf 4.50 6.78 6.56", "N 2.28 6.80 6.56", "N 6.73 6.82 6.54", "N 4.52 0.00 6.54", "Hf 2.29 4.43 6.53", "Hf 6.76 4.44 6.53", "Hf 9.02 6.76 6.52", "N 2.27 2.24 6.52", "N 6.75 2.23 6.50", "Hf 9.03 2.28 6.49", "Hf 4.51 2.22 6.47", "Hf 2.31 0.07 6.43", "Hf 6.72 0.08 6.43"]}, "notes_on_the_results": {"doubts": ["It's magnetic in r²SCAN+rVV10 (1.1 μB over all atoms) but hardly or not at all in RPBE, so that may be r²SCAN's known excess of magnetism."]}, "run_times": ["r²SCAN+rVV10 relaxation of the starting surface in our DFT code, with other functionals' single points (64 atoms): 7,246 s on 16 vCPUs (Intel Xeon).", "r²SCAN+rVV10 relaxations of a gas in our DFT code, with other functionals' single points, 8 runs (1 to 5 atoms): 56 to 2,175 s each on 8 vCPUs (AMD EPYC, AMD EPYC 9755, Intel Xeon).", "relaxations with the treatment undone, on the learned potential PET-MAD-S (1.6): 135 s on 32 vCPUs (AMD EPYC 9755).", "r²SCAN+rVV10 relaxations of the surfaces that products leave behind, in our DFT code, with other functionals' single points, 3 runs (63 to 74 atoms): 1,274 to 18,876 s each on 32 vCPUs (AMD EPYC, AMD EPYC 9755, Intel Xeon 6975P-C).", "basin hopping on the learned potentials PET-MAD-XS and PET-MAD-S (1.6), 2 runs (76 atoms): 1,370 to 2,724 s each on 16 vCPUs (AMD EPYC).", "random changes to structures, with no calculation, 2 runs: 8 to 9 s each on 4 vCPUs (Intel Xeon).", "relaxations with a learned potential, and not DFT, 3 runs (76 atoms): 2 to 33 s each on one shared H100.", "r²SCAN+rVV10 relaxations of a coverage's candidates in our DFT code, with other functionals' single points, 2 runs (76 atoms): 4,589 to 14,363 s each on 32 vCPUs (AMD EPYC, AMD EPYC 9755)."]}